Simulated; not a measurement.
{"formula": "Ca2FeMoO6", "space_group": "P2_1/c", "property": "Bader charges", "method": {"name": "r²SCAN+U (U = 2.5 eV on Fe and 2.7 eV on Mo), with Bader's analysis of the density", "program": "our DFT code", "known_error": "In our tests on over 100 crystals, our DFT code's and VASP's mean charges of an element differed by 0.01 e in the median, and by about 0.3 e at most, in perchlorates, where our DFT code's match a calculation with all the electrons."}, "notes": ["A Bader charge is not an oxidation state: in a salt it's usually smaller, and in an alloy it also counts how the atoms share the space.", "Our own script averages the atoms' charges, and gives any maximum of the density on a bond between two like atoms of a non-metal or metalloid to those atoms.", "The remaining notes are on the crystal's structure and ground state.", "The gap in r²SCAN+U may be too narrow, but a U on Mo or W can also open a gap in a crystal that is really a metal.", "r²SCAN+U can choose the wrong magnetic order, or give one to a crystal that really has none."], "caution": "The crystal's structure or ground state is in some doubt; see the notes after the results.", "structure": {"cell": {"a": 5.401, "b": 5.52, "c": 9.386, "beta": 124.6}, "sites": [["Ca", "4e", 0.2364, 0.0506, 0.7465], ["Fe", "2a", 0, 0, 0], ["Mo", "2d", 0.5, 0, 0.5], ["O", "4e", 0.1562, 0.2045, 0.4532], ["O", "4e", 0.2648, 0.7155, 0.4552], ["O", "4e", 0.3376, 0.0261, 0.25]], "relaxed_in": "r²SCAN+U (U = 2.5 eV on Fe and 2.7 eV on Mo)", "starting_structure": "a measured one from the Crystallography Open Database"}, "values": {"mean_charges_e": {"Ca": 1.61, "Fe": 1.91, "Mo": 2.65, "O": -1.3}, "mean_basin_volumes_Å3": {"Ca": 11.3, "Fe": 7.5, "Mo": 9.1, "O": 12.7}}, "ground_state": {"method": "r²SCAN+U", "program": "our DFT code", "energy_above_hull_meV_per_atom": null, "magnetic_order": "ferrimagnetic", "kind_of_order_is_decided_in_this_method": false}, "notes_on_the_results": {"notes": ["The remaining notes are on the crystal's structure and ground state.", "The magnetic order is undecided, since an order that lay near or below parallel spins in rougher runs has no final run on this structure.", "The search for the ground state also went on from the structure and moments of another calculation of this crystal, which had ended lower than its usual starts, and whose times aren't counted here. That calculation began from its own structure, in space group P2_1/c, which may have been a measured one."]}, "run_times": {"this_property": ["Our DFT code, r²SCAN+U single point with Bader charges (20 atoms, 180 k-points, spin-polarised): 52 s on 16 vCPUs (Intel Xeon)."]}}